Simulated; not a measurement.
{"formula": "HfMoSi", "space_group": "Pnma", "property": "Bader charges", "method": {"name": "r²SCAN, with Bader's analysis of the density", "program": "our DFT code", "known_error": "In our tests on over 100 crystals, our DFT code's and VASP's mean charges of an element differed by 0.01 e in the median, and by about 0.3 e at most, in perchlorates, where our DFT code's match a calculation with all the electrons."}, "notes": ["A Bader charge is not an oxidation state: in a salt it's usually smaller, and in an alloy it also counts how the atoms share the space.", "Our own script averages the atoms' charges, and gives any maximum of the density on a bond between two like atoms of a non-metal or metalloid to those atoms.", "Electrons between the atoms, as in an electride, count as an atom's unless the density has a maximum there.", "The values leave out spin–orbit coupling."], "values": {"mean_charges_e": {"Hf": 1.46, "Mo": -0.17, "Si": -1.29}, "mean_basin_volumes_Å3": {"Hf": 14.0, "Mo": 17.5, "Si": 17.9}}, "structure": {"cell": {"a": 6.928, "b": 3.486, "c": 8.174}, "sites": [["Hf", "4c", 0.044, 0.25, 0.1674], ["Mo", "4c", 0.1338, 0.25, 0.5625], ["Si", "4c", 0.2565, 0.25, 0.8631]], "relaxed_in": "r²SCAN", "starting_structure": "a calculated one from the Materials Project"}, "ground_state": {"method": "r²SCAN", "program": "our DFT code", "energy_above_hull_meV_per_atom": 0, "magnetic_order": "none"}, "run_times": {"this_property": ["Our DFT code, r²SCAN single point with Bader charges (12 atoms, 432 k-points): 54 s on 4 vCPUs (AMD EPYC)."]}}